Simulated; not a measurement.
{"formula": "Sr3Si2P4", "space_group": "C2/c", "property": "large polarons", "method": {"name": "r²SCAN+rVV10, by Fröhlich's model and Feynman's solution of it, from the band masses, the Born charges and the vibrations at Γ, with the response to a field in r²SCAN", "program": "dft", "known_error": "In our tests on six simple semiconductors and halides, the electrons' coupling lay within 20% of the value that follows from measurements in five (listed by Devreese, arXiv:cond-mat/0004497) and was half of it in CuCl (whose measured phonon we took from memory), and holes, edges of d or f bands and compounds of Pb, Bi or Po weren't tested."}, "notes": ["Masses are in electron masses, at the polar phonons' energy from each band edge, and α is the Fröhlich coupling. The model leaves out short-range forces, which can trap a carrier whatever its α.", "Here k is in the reciprocal vectors of the cell that is given.", "The remaining notes are on the crystal's structure and ground state.", "The gap in r²SCAN+rVV10 is typically 20 to 30% too narrow, by our tests."], "caution": "Some of these results are doubtful; see the notes after them.", "values": {"electron_frohlich_coupling": 0.907, "electron_polaron_binding_meV": 28, "electron_polaron_mass_m_e": 0.49, "hole_frohlich_coupling": 1.57, "hole_polaron_binding_meV": 50, "hole_polaron_mass_m_e": 1.9, "mean_longitudinal_polar_phonon_meV": 31}, "structure": {"cell": {"a": 9.009, "b": 16.35, "c": 7.184, "beta": 122.34}, "sites": [["Sr", "4e", 0, 0.0575, 0.25], ["Sr", "4e", 0, 0.5646, 0.25], ["Sr", "4e", 0, 0.8118, 0.25], ["Si", "8f", 0.1542, 0.32, 0.3462], ["P", "8f", 0.2451, 0.4307, 0.2546], ["P", "8f", 0.2467, 0.1973, 0.2867]], "relaxed_in": "r²SCAN+rVV10", "starting_structure": "a guess, made by putting other elements into another crystal's structure, and relaxing or resizing it with learned potentials"}, "ground_state": {"method": "r²SCAN+rVV10", "program": "dft", "energy_above_hull_meV_per_atom": 0, "magnetic_order": "none"}, "notes_on_the_results": {"notes": ["ε∞ is 7.70 and ε₀ is 14.1, and 1/ε∞ − 1/ε₀, as a mean over directions, is 0.0588. The longitudinal polar modes that screen most lie between 16 and 58 meV. One mean stands for them only roughly.", "Electrons, at Γ: the conductivity mass is 0.40, and α uses ⟨√m⟩² = 0.49. Summed over the polar modes, α is 0.91, and with a mean phonon of 31 meV the length √(ħ/2mω) is 16.0 Å. The polaron is bound by 28.1 meV, and its mass is 0.49. With the band's anisotropy, the coupling is taken to add to the polaron's mass as α = 1.09 would in a round band. By direction and band, the masses run from about 0.23 to 2.3 or more, so one mass stands for them only roughly.", "Holes, at a point near k = (0.42, 0.05, −0.52): the conductivity mass is 1.4, and α uses ⟨√m⟩² = 1.5. Summed over the polar modes, α is 1.57, and with a mean phonon of 31 meV the length √(ħ/2mω) is 8.9 Å. The polaron is bound by 50.1 meV, and its mass is 1.9. With the band's anisotropy, the coupling is taken to add to the polaron's mass as α = 1.79 would in a round band. By direction and band, the masses run from about 0.74 to 2.9 or more, so one mass stands for them only roughly.", "With so narrow a calculated gap, ε∞ and a light band's mass can be far off, and the polarons' values with them."]}, "run_times": {"this_property": ["r²SCAN+rVV10 finite-difference Γ-point phonons with their ground state (18 atoms, 63 k-points): 5.3 min on 16 vCPUs (Intel Xeon).", "r²SCAN DFPT permittivity and Born charges with their ground state (18 atoms, 63 k-points, further k-points of its own for the field's response): 64 s on 16 vCPUs (AMD EPYC).", "r²SCAN+rVV10 single point with band energies, 3 runs (18 atoms, 24 k-points): from 5 s (bands at 15 k-points) to 28 s (bands at 393 k-points) on 16 vCPUs (Intel Xeon), summing to 48 s.", "r²SCAN+rVV10 single point with band energies, 2 runs (18 atoms, 24 k-points): 11 s (bands at 1 k-point) and 12 s (bands at 6 k-points) on 4 vCPUs (Intel Xeon).", "Together these used 1.9 vCPU-hours."]}}